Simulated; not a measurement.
{"formula": "TlVO(SO4)2", "space_group": "P2_12_12_1", "property": "point defect", "of": {"defect": "Cr on V's site"}, "method": {"name": "DD-RSH-CAM supercell at one k-point, with the atoms held where r²SCAN left them after a search in PBEsol, and corrected for its size", "program": "VASP 6.6.1, with our DFT code for the band gap and the permittivities, and pydefect 0.10.1 for the correction", "known_error": "Only four levels of V to Ni in semiconductors were checked, which were 0.5 eV from measured ones on average and up to 1.2."}, "notes": ["Charges from +1 to −1 were calculated, in a supercell of 104 atoms whose images lie 9.9 Å apart. There, at one mean-value k-point, away from Γ, VASP relaxed 18 defect structures with PBEsol, and then, with r²SCAN, the best at each charge that the defect held. A relaxation stops, often at its first step in the second functional, once it is predicted to gain under 4 meV more in the first or 8 meV in the second, and that gain is counted. One that runs out of steps may have up to 50 meV left. The size correction (after Kumagai and Oba) uses a static permittivity of 7.6 to 19.0 by axis.", "Only the nearest neighbours are listed, so longer bonds may be left out.", "The remaining notes are on the crystal's structure and ground state.", "The gap in r²SCAN is typically 20 to 30% too narrow, by our tests."], "caution": "Some of these results are doubtful; see the notes after them.", "structure": {"cell": {"a": 4.945, "b": 8.846, "c": 16.95}, "sites": [["Tl", "4a", 0.2254, 0.0865, 0.4446], ["V", "4a", 0.2471, 0.1692, 0.1918], ["S", "4a", 0.2436, 0.3755, 0.9255], ["S", "4a", 0.2467, 0.7706, 0.1991], ["O", "4a", 0.0214, 0.1928, 0.2855], ["O", "4a", 0.026, 0.9156, 0.6116], ["O", "4a", 0.0463, 0.3327, 0.7383], ["O", "4a", 0.0533, 0.5866, 0.3601], ["O", "4a", 0.2079, 0.2327, 0.6151], ["O", "4a", 0.2138, 0.5176, 0.4889], ["O", "4a", 0.2437, 0.336, 0.163], ["O", "4a", 0.2409, 0.7821, 0.445], ["O", "4a", 0.2459, 0.0828, 0.7371]], "relaxed_in": "r²SCAN", "starting_structure": "a calculated one from the Materials Cloud three-dimensional crystals database, as copied in the data set Massive Atomic Diversity"}, "values": {"host_band_gap_eV": 4.24, "stable_charges": [0, -1], "further_charges_may_be_stable": true, "transition_levels": [{"charges": "0/-1", "above_valence_band_eV": 3.59, "below_conduction_band_eV": 0.65}]}, "ground_state": {"method": "r²SCAN", "program": "our DFT code", "energy_above_hull_meV_per_atom": 0, "magnetic_order": "none"}, "notes_on_the_results": {"notes": ["VASP then ran DD-RSH-CAM on four of the defect's structures and on the perfect cell, with the atoms held. Those are the states that were stable in r²SCAN or might become so, with any other spin that lay lowest in PBEsol but that neither of the two could hold, and the hybrid hasn't tested any other charge. The valence-band top is the perfect cell's highest level, moved by r²SCAN's step from its k-point to the true top, and the gap of 4.2 eV is DD-RSH-CAM's by our DFT code. These values leave out spin–orbit coupling, which hardly changes the ground state's gap. DD-RSH-CAM's share of exact exchange falls from 100% at short range to 29% at long range, which is the inverse of the crystal's electronic permittivity, and is half way between at 0.4 Å. Where a band edge is made of d levels whose shell isn't full, DD-RSH-CAM's gap can be far too wide: by 1 to 3 eV in the monoxides from MnO to NiO (Liu et al., 2020, J. Phys.: Condens. Matter 32, 015502). In our tests it is 0.7 eV too wide in TiO₂, whose shell is empty, and in LiCoO₂, whose cobalt has no moment, it is 6.5 eV where HSE06 gives 4.2.", "As the Fermi level rises through the gap, the defect's charge goes from 0 to −1. (0/−1) lies 3.59 eV above the valence-band top and 0.65 eV below the conduction-band bottom. No positive state was found to be stable in the gap.", "Counting from the valence-band top, the study from r²SCAN's energies, in HSE06's gap of 2.7 eV, has (+1/0) at 0.45 eV. That puts (+1/0) 2.27 eV below HSE06's conduction-band bottom.", "At a charge of 0, with one unpaired electron and 95% of the atoms' spin on one Cr and one O, it has 3 O at 1.54 to 1.89 Å, where V had 3 O at 1.55 to 1.90 Å. At a charge of −1, it has 3 O at 1.53 to 1.92 Å, where V had 3 O at 1.55 to 1.90 Å.", "At a charge of −1 the run of a structure that isn't among the stable ones in r²SCAN didn't finish soundly, and is left out.", "At a charge of 0, DD-RSH-CAM leaves a force of 6.7 eV/Å, net of any in the perfect cell, on an atom, so that state might gain up to some tenths of an eV by relaxing.", "At a charge of −1 at least one starting structure didn't settle, or rearranged the whole cell, and is left out. Where Cr has a partly filled d or f shell, its levels are less sure, since its structures and spins come from semilocal functionals, and a hybrid too can misplace such a shell. At a charge of −1 a state with two unpaired electrons lay lowest in PBEsol, but had some of its charge in a band. So the one that was kept, with no unpaired electrons, may be an excited state, and that charge more stable than it seems.", "In the study in r²SCAN, the last electron at a charge of −1 is bound hardly more deeply, if at all, than one that traps itself in the perfect crystal, which gains 0.66 eV with its self-interaction avoided. So it may belong or pass to the host, and that charge may not be stable."]}, "run_times": {"this_property": ["Our DFT code, r²SCAN DFPT permittivity and Born charges with their ground state (52 atoms, 24 k-points, further k-points of its own for the field's response): 2.7 min on 16 vCPUs (AMD EPYC).", "Our DFT code, RPA@r²SCAN dielectric matrix at one q-point with its ground state (52 atoms, 2 k-points, 3,093 empty bands, 100 eV screening cutoff): 5.4 min on 16 vCPUs (AMD EPYC).", "Our DFT code, DD-RSH-CAM single point (52 atoms, 18 k-points): 6.7 min on 32 vCPUs (AMD EPYC).", "Our DFT code, DD-RSH-CAM's screened stand-in single point with band energies (52 atoms, 18 k-points, bands at 2 k-points): 9.4 min on 32 vCPUs (AMD EPYC).", "Our DFT code, r²SCAN single point (52 atoms, 12 k-points): 31 s on 4 vCPUs (AMD EPYC).", "Our DFT code, r²SCAN single point (52 atoms, 60 k-points): 28 s on 16 vCPUs (AMD EPYC).", "Our DFT code, HSE06 single point with band energies (52 atoms, 18 k-points, bands at 2 k-points): 5.9 min on 32 vCPUs (AMD EPYC).", "Our DFT code, r²SCAN single point with band energies (52 atoms, 30 k-points, bands at 4 k-points): 21 s on 16 vCPUs (AMD EPYC).", "Our DFT code, r²SCAN DFPT Γ-point phonons, permittivity and Born charges with their ground state (52 atoms, 24 k-points, further k-points of its own for the field's response): 8.4 min on 16 vCPUs (AMD EPYC).", "Our DFT code, r²SCAN DFPT Γ-point phonons with their ground state (52 atoms, 80 k-points): 15 min on 16 vCPUs (AMD EPYC).", "pydefect, finite-size charge corrections, 17 runs: 2 to 4 s each on 4 vCPUs, summing to 49 s.", "Its runs, timed or not, include those on the perfect crystal, and the semilocal search for the defect's structures."]}}